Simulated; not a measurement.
{"formula": "CoPdPt", "space_group": "C2/m", "property": "electric field gradients and quadrupole couplings", "method": {"name": "r²SCAN", "program": "our DFT code", "known_error": "These runs use our DFT code's usual PAW data, as the ground state did."}, "notes": ["The gradients are for atoms at rest. Vzz is the tensor's principal value of largest size. A coupling is the size of eQVzz/h, for the isotope's tabulated quadrupole moment Q (Stone, IAEA, INDC(NDS)-0833, 2021).", "Spin–orbit coupling is left out, which can move the gradients at and beside Pt. In our tests it moved some heavy elements' by next to nothing, and Bi's in Bi₂Se₃ by over half.", "We haven't compared a gradient at Pt with measurement, so the known error doesn't cover it.", "The gradients are those of the magnetic state, whose order, uneven filling of the orbitals or slight distortion can give a site a gradient or an asymmetry that the structure's symmetry forbids. Where it makes a site's atoms differ, the largest is given. An NQR line leaves out the hyperfine field of that order, which would split it.", "The remaining notes are on the crystal's structure and ground state.", "r²SCAN puts the magnetic metals Cr, Fe and Co too low in energy beside many of their compounds, so one that has been made can seem unstable, most of all where that element is among its competing phases.", "r²SCAN can give a metal moments that are too large, or that the real one lacks, and can choose the wrong order."], "caution": "Some of these results are doubtful; see the notes after them.", "structure": {"cell": {"a": 8.456, "b": 3.856, "c": 5.417, "beta": 108.62}, "sites": [["Co", "4i", 0.1621, 0, 0.0807], ["Pd", "4i", 0.1724, 0, 0.5929], ["Pt", "4i", 0.4897, 0, 0.2368]], "relaxed_in": "r²SCAN", "starting_structure": "a calculated one from the Alexandria database"}, "values": {"sites": {"Co": {"Vzz_1e21_V_per_m2": 5.14, "asymmetry": 0.3, "isotope": "59Co", "quadrupole_coupling_size_MHz": 52.2, "highest_NQR_line_MHz": 11.1}, "Pd": {"Vzz_1e21_V_per_m2": 2.66, "asymmetry": 0.14, "isotope": "105Pd", "quadrupole_coupling_size_MHz": 42.4, "highest_NQR_line_MHz": 12.7}, "Pt": {"Vzz_1e21_V_per_m2": -4.84, "asymmetry": 0.36, "Vzz_axis": "along c (towards a neighbouring Pt)"}}}, "ground_state": {"method": "r²SCAN", "program": "our DFT code", "energy_above_hull_meV_per_atom": 36, "magnetic_order": "ferromagnetic"}, "notes_on_the_results": {"notes": ["By Löwdin's projections in our DFT code, Pt's d orbitals hold 9.04 electrons, and dxy + dx²−y² − (dxz + dyz)/2 − dz² is +0.04, with z along the axis of Vzz. These counts move charge from anions to cations, so they compare only between sites with like neighbours, and to about 0.03 electron. A positive imbalance makes Vzz more positive, but uneven p orbitals, which aren't counted, often outweigh it.", "The gradient at Pd and Pt is what is left of large parts that cancel. In our repeats of gradients over 0.3 × 10²¹ V/m² that passed our other checks, our DFT code's and VASP's sizes differed by over a quarter at 3 of 36 sites of Pd.", "At Co and Pd, a coarser mesh of k-points may change the gradient by up to a quarter, or by 0.04 × 10²¹ V/m² where it is small."]}, "run_times": {"this_property": ["Our DFT code, r²SCAN single point with electric field gradients (6 atoms, 4,500 k-points, spin-polarised): 3.8 min on 16 vCPUs (Intel Xeon).", "Our DFT code, r²SCAN single point with electric field gradients on a coarser k-mesh as a check, 3 runs (6 atoms, 2,304 k-points, spin-polarised): 83 s to 3.4 min each on 16 vCPUs (Intel Xeon), summing to 6.8 min.", "Our DFT code, r²SCAN search for the lowest filling of the orbitals with electric field gradients on a coarser k-mesh as a check (6 atoms, 2,304 k-points, spin-polarised): 2.4 min on 16 vCPUs (Intel Xeon).", "Our DFT code, r²SCAN single point (6 atoms, 972 k-points, spin-polarised): 89 s on 16 vCPUs (Intel Xeon).", "Together these used 3.9 vCPU-hours."]}}